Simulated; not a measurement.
{"material": "amorphous SiO₂/largely crystalline HfO₂ with an oxide layer of 50% Sn and 50% Zr", "family": "dipole layers between amorphous silica and largely crystalline hafnia", "design": {"dopant": "Zr", "codopant": "Sn", "share": 50}, "added_cations_1e14_per_cm2": {"Sn": 3.63, "Zr": 3.63}, "method": "Learned potentials made this structure. NEP89 quenched the two films, and PET-MAD relaxed them, and then, with every mass set to 25 u, melted the middle of the stack at 5000 K, held it at 3200 K for 4.5 ps, cooled it to 1400 K in 9 ps and then to 100 K, and relaxed it. r²SCAN at 500 eV (PAW, Γ point, dipole correction) then relaxed it for up to 12 steps, towards 0.12 eV/Å. Atoms tagged 0 stayed where the potentials put them, and those tagged 2 moved as one body. The undoped stacks' and crystalline oxides' values were calculated beforehand in the DFT code, with the same PAW files. A threshold shift is the vacuum step of a blank, which is the same stack with a layer of HfO₂, less this stack's.", "check_against_measurements": "This method missed its check: for six elements, differences between mean shifts were 0.32 V off, where 0.25 was allowed and predicting no change gives 0.44. That supports a large change's direction, and not its size. The other quantities are unchecked. No measured shift was compared for Sn. No measured shift was compared for Zr.", "limits": "There is no silicon channel, gate metal or fixed charge, and the layer was put at the interface by hand. The potentials have no explicit long-range electrostatics. PET-MAD's energies favour large dipoles more than r²SCAN's do, so it probably exaggerates differences between layers. The slab's free faces can set its gap. The melt's height is fixed by an assumed volume for each oxide, which the added thickness mostly repeats.", "note": "This is one small glass. Its step scatters from glass to glass by 0.6 to 1.2 V, depending on the layer, so only the mean of many is a prediction. A state's shares are as the DFT code divides it among the atoms, and another division would give other shares.", "zero_of_the_shifts": "The blank only adds HfO₂ to HfO₂, which should shift nothing, yet its vacuum step lies 0.26 ± 0.05 V from that of the stack with no layer, for an unknown cause. So the zero of these shifts is unsure by about that much, and those from the blank were mostly more negative than the measured ones. This layer's mean shift is negative from the blank and positive from the stack with no layer, so the calculation doesn't show which way it moves a threshold.", "threshold_shift_of_all_cells_V": {"mean": -0.092, "standard_error": 0.066, "cells": 121, "mean_from_the_stack_with_no_layer": 0.193}, "r2SCAN": {"vacuum_step_hafnia_less_silica_eV": -0.096, "slab_gap_eV": 1.888, "highest_filled_state_shares": {"Si": 0.0, "O": 0.95, "Hf": 0.04, "Zr": 0.0, "Sn": 0.0}, "lowest_empty_state_shares": {"Si": 0.02, "O": 0.54, "Hf": 0.02, "Zr": 0.01, "Sn": 0.41}, "threshold_shift_V": -1.817, "largest_force_left_eV_per_angstrom": 0.199, "dopants": {"Sn": {"effective_coordination_number": 4.47, "oxygen_bond_angstrom": 1.997, "share_of_its_oxygens_on_Si": 0.29, "share_of_its_oxygens_on_Hf": 0.5}, "Zr": {"effective_coordination_number": 5.21, "oxygen_bond_angstrom": 2.085, "share_of_its_oxygens_on_Si": 0.05, "share_of_its_oxygens_on_Hf": 0.8}}, "Si_O_Si_bridges": 45, "oxygens_on_one_Si": 6, "O_O_bonds": 0}, "structure_from_the_learned_potentials": {"cell_angstrom": [10.5, 10.5, 29.0], "elements": "Si Si O O O O Si Si O Si Si Si O O Si O O O O O Si Si Si O Si Si O O Si Si O Si O O O O O Si Si O O O O O O O O O O O Si O Si O O O Si O O O Si O O O O O O O O Si Si O O O O O O O O Hf Hf O Hf Hf O O Hf O O Hf Hf O O O Hf O O O O O O O Hf O O Hf Hf Hf Hf O O Hf Hf O O O Hf Hf O O O O O O Hf O O Hf Hf O O O O Hf O O Hf O O O Hf O Hf O O O Zr O O O O O O O O O O Sn O Zr Sn Zr O Zr Sn O Sn O", "tags": "010100010111011111010101011000001110111100011011101101011010000110011010122222112222222112211212121211111112222112212221112122121212211111221111111111111111111111111111", "positions_angstrom": [[0.085, 1.847, 6.141], [1.022, 8.078, 9.117], [5.733, 1.923, 8.804], [1.395, 3.137, 11.437], [9.48, 2.924, 5.51], [9.494, 8.159, 6.081], [8.336, 3.964, 6.137], [1.21, 10.195, 11.342], [6.788, 7.422, 5.851], [2.606, 2.227, 10.925], [6.798, 2.174, 10.059], [3.351, 0.627, 13.319], [6.843, 3.628, 5.562], [3.175, 7.26, 11.664], [4.6, 7.84, 11.16], [2.825, 5.194, 13.301], [5.747, 7.146, 12.062], [10.089, 10.35, 11.648], [8.656, 5.58, 6.032], [9.199, 8.523, 13.27], [0.212, 9.227, 6.432], [0.31, 4.209, 10.974], [4.4, 2.756, 8.409], [9.455, 4.069, 11.866], [8.275, 7.118, 6.513], [8.838, 7.1, 9.546], [1.282, 8.815, 10.512], [4.267, 8.167, 5.07], [3.259, 9.254, 5.82], [3.869, 7.798, 8.188], [1.657, 8.867, 5.709], [5.261, 3.991, 5.823], [10.363, 0.771, 14.703], [8.252, 5.771, 10.19], [2.194, 10.14, 12.643], [4.216, 2.88, 5.198], [4.863, 9.441, 11.238], [5.862, 10.433, 12.046], [6.418, 6.374, 13.352], [3.522, 2.98, 9.778], [1.594, 2.156, 5.592], [10.28, 0.24, 5.945], [2.362, 7.375, 8.616], [4.745, 7.66, 9.541], [3.448, 1.878, 12.26], [8.092, 7.309, 8.133], [8.305, 1.793, 9.485], [1.844, 0.874, 10.397], [6.992, 3.644, 10.768], [3.715, 9.208, 7.39], [8.037, 4.733, 11.404], [8.69, 8.351, 10.553], [5.203, 6.975, 5.749], [7.679, 5.585, 12.711], [8.313, 3.641, 7.717], [7.366, 9.859, 12.159], [8.848, 9.271, 11.871], [0.012, 2.103, 7.743], [10.403, 6.928, 9.196], [4.516, 6.73, 7.189], [3.172, 1.799, 5.869], [5.078, 5.465, 5.123], [3.427, 1.845, 7.48], [1.085, 5.619, 11.258], [10.226, 3.79, 9.508], [3.462, 0.288, 5.313], [4.916, 3.97, 7.436], [2.212, 6.039, 15.847], [6.148, 1.29, 11.224], [9.313, 2.744, 8.611], [2.07, 6.293, 12.414], [0.502, 9.185, 8.051], [5.486, 9.634, 16.652], [4.289, 4.293, 22.117], [1.812, 2.538, 23.875], [4.621, 6.043, 23.929], [9.871, 2.536, 23.93], [1.812, 6.04, 23.876], [2.672, 4.617, 18.35], [9.405, 5.937, 18.464], [3.178, 9.54, 22.402], [7.061, 9.542, 23.874], [5.766, 7.789, 23.504], [0.515, 4.285, 23.505], [4.289, 0.791, 22.118], [1.761, 7.791, 21.916], [0.514, 7.786, 23.504], [0.051, 4.099, 18.22], [10.22, 5.796, 16.395], [0.517, 0.786, 23.505], [8.429, 9.539, 22.402], [7.762, 7.326, 18.022], [5.331, 7.777, 18.367], [9.541, 0.787, 22.117], [4.172, 2.833, 17.98], [7.011, 7.786, 21.917], [0.392, 5.949, 19.911], [1.812, 9.538, 23.875], [2.902, 9.583, 20.241], [7.063, 6.042, 23.876], [4.592, 0.902, 18.683], [5.653, 9.527, 20.024], [6.672, 4.376, 19.79], [2.104, 2.26, 17.676], [5.283, 4.538, 18.213], [1.42, 7.812, 19.786], [1.428, 4.097, 19.885], [3.178, 6.042, 22.402], [5.764, 0.789, 23.504], [4.62, 9.539, 23.929], [7.059, 2.538, 23.874], [4.114, 6.134, 18.681], [6.376, 7.841, 16.497], [9.872, 6.037, 23.927], [1.761, 4.289, 21.919], [3.381, 3.738, 16.046], [8.428, 2.536, 22.403], [8.428, 6.037, 22.402], [4.618, 2.543, 23.93], [5.482, 2.763, 19.904], [2.815, 2.54, 20.235], [6.8, 7.392, 14.56], [9.539, 4.285, 22.118], [10.329, 0.765, 17.924], [3.178, 2.542, 22.402], [7.011, 0.788, 21.918], [8.026, 2.523, 20.263], [5.763, 4.29, 23.506], [9.139, 2.494, 18.525], [7.009, 4.291, 21.919], [5.592, 6.091, 20.177], [1.761, 0.792, 21.917], [9.54, 7.788, 22.115], [6.779, 7.757, 19.852], [10.358, 7.793, 18.336], [2.91, 6.101, 20.356], [6.318, 0.947, 19.934], [2.302, 10.304, 17.734], [4.29, 7.791, 22.116], [9.871, 9.537, 23.929], [1.597, 0.829, 19.516], [8.198, 6.089, 20.269], [1.448, 4.266, 16.672], [2.853, 0.856, 14.823], [7.616, 0.74, 18.407], [0.403, 9.674, 19.886], [4.076, 9.465, 18.46], [2.767, 7.705, 18.322], [4.946, 0.167, 13.388], [8.157, 9.358, 16.513], [7.694, 0.699, 14.578], [5.534, 5.148, 13.885], [8.074, 4.315, 18.352], [0.33, 9.004, 15.753], [4.819, 6.513, 16.354], [1.116, 7.2, 13.374], [0.608, 2.86, 15.624], [9.192, 2.518, 14.685], [8.443, 2.257, 16.582], [9.333, 9.512, 18.48], [3.947, 5.292, 14.99], [1.406, 0.91, 16.193], [0.248, 2.363, 19.947], [6.793, 0.84, 16.415], [0.69, 7.149, 15.294], [8.262, 9.28, 20.181], [9.129, 9.744, 14.812], [5.463, 2.204, 16.602]]}, "structure_after_r2SCAN": {"cell_angstrom": [10.5, 10.5, 29.0], "elements": "Si Si O O O O Si Si O Si Si Si O O Si O O O O O Si Si Si O Si Si O O Si Si O Si O O O O O Si Si O O O O O O O O O O O Si O Si O O O Si O O O Si O O O O O O O O Si Si O O O O O O O O Hf Hf O Hf Hf O O Hf O O Hf Hf O O O Hf O O O O O O O Hf O O Hf Hf Hf Hf O O Hf Hf O O O Hf Hf O O O O O O Hf O O Hf Hf O O O O Hf O O Hf O O O Hf O Hf O O O Zr O O O O O O O O O O Sn O Zr Sn Zr O Zr Sn O Sn O", "tags": "010100010111011111010101011000001110111100011011101101011010000110011010122222112222222112211212121211111112222112212221112122121212211111221111111111111111111111111111", "positions_angstrom": [[0.085, 1.847, 6.141], [1.017, 8.071, 9.09], [5.733, 1.923, 8.804], [1.394, 3.108, 11.485], [9.48, 2.924, 5.51], [9.494, 8.159, 6.081], [8.336, 3.964, 6.137], [1.23, 10.175, 11.322], [6.788, 7.422, 5.851], [2.591, 2.228, 10.872], [6.816, 2.108, 10.028], [3.373, 0.693, 13.251], [6.843, 3.628, 5.562], [3.153, 7.231, 11.425], [4.631, 7.76, 11.079], [2.71, 5.302, 13.086], [5.746, 6.891, 11.849], [10.099, 10.276, 11.666], [8.656, 5.58, 6.032], [9.226, 8.556, 13.378], [0.212, 9.227, 6.432], [0.26, 4.127, 11.05], [4.4, 2.756, 8.409], [9.378, 3.884, 12.0], [8.275, 7.118, 6.513], [8.849, 7.032, 9.533], [1.269, 8.81, 10.48], [4.267, 8.167, 5.07], [3.259, 9.254, 5.82], [3.869, 7.798, 8.188], [1.657, 8.867, 5.709], [5.261, 3.991, 5.823], [10.252, 1.251, 14.242], [8.329, 5.695, 10.247], [2.257, 10.147, 12.591], [4.216, 2.88, 5.198], [4.935, 9.32, 11.387], [5.922, 10.382, 12.085], [6.338, 6.337, 13.281], [3.482, 3.012, 9.74], [1.594, 2.156, 5.592], [10.28, 0.24, 5.945], [2.362, 7.375, 8.616], [4.823, 7.742, 9.473], [3.531, 1.865, 12.127], [8.092, 7.309, 8.133], [8.317, 1.752, 9.452], [1.8, 0.88, 10.369], [6.974, 3.572, 10.769], [3.715, 9.208, 7.39], [7.988, 4.657, 11.425], [8.677, 8.249, 10.591], [5.203, 6.975, 5.749], [7.628, 5.435, 12.78], [8.313, 3.641, 7.717], [7.431, 9.784, 12.282], [8.893, 9.162, 11.883], [0.012, 2.103, 7.743], [10.405, 6.91, 9.155], [4.516, 6.73, 7.189], [3.172, 1.799, 5.869], [5.078, 5.465, 5.123], [3.427, 1.845, 7.48], [0.903, 5.597, 11.209], [10.152, 3.743, 9.6], [3.462, 0.288, 5.313], [4.916, 3.97, 7.436], [1.89, 6.483, 15.473], [6.233, 1.143, 11.152], [9.313, 2.744, 8.611], [1.971, 6.396, 12.203], [0.502, 9.185, 8.051], [5.193, 10.163, 16.256], [3.822, 4.797, 21.671], [1.346, 3.042, 23.429], [4.155, 6.547, 23.482], [9.404, 3.04, 23.483], [1.346, 6.544, 23.429], [2.263, 5.069, 17.941], [9.008, 6.45, 17.995], [2.712, 10.044, 21.956], [6.595, 10.046, 23.427], [5.3, 8.293, 23.057], [0.048, 4.789, 23.058], [3.822, 1.295, 21.672], [1.294, 8.295, 21.47], [0.047, 8.29, 23.057], [-0.355, 4.579, 17.711], [9.856, 6.368, 15.947], [0.05, 1.29, 23.058], [7.963, 10.043, 21.955], [7.414, 7.903, 17.57], [4.959, 8.241, 17.914], [9.074, 1.291, 21.671], [3.748, 3.322, 17.623], [6.545, 8.29, 21.47], [-0.045, 6.436, 19.431], [1.346, 10.042, 23.429], [2.464, 10.062, 19.818], [6.596, 6.546, 23.43], [4.141, 1.384, 18.267], [5.218, 10.022, 19.588], [6.258, 4.878, 19.348], [1.634, 2.716, 17.173], [4.868, 5.04, 17.749], [1.012, 8.317, 19.35], [0.977, 4.606, 19.447], [2.711, 6.546, 21.956], [5.297, 1.293, 23.058], [4.154, 10.043, 23.482], [6.592, 3.042, 23.427], [3.687, 6.617, 18.284], [6.036, 8.335, 16.083], [9.405, 6.541, 23.48], [1.295, 4.793, 21.472], [3.001, 4.114, 15.717], [7.961, 3.04, 21.957], [7.962, 6.541, 21.955], [4.152, 3.047, 23.484], [5.058, 3.258, 19.457], [2.379, 3.034, 19.76], [6.655, 7.56, 14.282], [9.072, 4.789, 21.672], [9.884, 1.245, 17.342], [2.712, 3.046, 21.955], [6.544, 1.292, 21.471], [7.59, 3.0, 19.788], [5.297, 4.794, 23.059], [8.73, 2.997, 18.072], [6.542, 4.795, 21.473], [5.153, 6.582, 19.744], [1.295, 1.296, 21.471], [9.073, 8.292, 21.668], [6.37, 8.249, 19.426], [9.967, 8.322, 17.91], [2.442, 6.607, 19.9], [5.919, 1.448, 19.473], [1.887, 10.72, 17.424], [3.823, 8.295, 21.669], [9.404, 10.041, 23.482], [1.198, 1.314, 19.184], [7.755, 6.607, 19.793], [1.047, 4.76, 16.209], [2.78, 1.078, 14.679], [7.204, 1.303, 17.864], [-0.055, 10.207, 19.461], [3.722, 9.928, 18.085], [2.39, 8.205, 17.9], [4.992, 0.251, 13.401], [7.802, 9.915, 15.976], [7.64, 1.377, 13.989], [5.424, 5.195, 13.916], [7.681, 4.817, 17.915], [0.21, 9.537, 15.405], [4.447, 7.092, 15.877], [1.068, 7.468, 13.005], [0.23, 3.704, 14.74], [9.04, 2.864, 14.298], [8.1, 2.907, 16.019], [8.931, 10.026, 18.067], [3.72, 5.642, 14.761], [1.18, 1.222, 15.899], [-0.192, 2.845, 19.462], [6.42, 1.359, 15.902], [0.396, 7.653, 14.847], [7.789, 9.846, 19.714], [8.997, 10.24, 14.48], [5.144, 2.675, 16.259]]}, "run_times": ["melt and quench of 2 cells with the learned potential PET-MAD, 64 runs (168 atoms): 2,034 to 7,077 s each on 4 vCPUs (AMD EPYC, Intel Xeon).", "r²SCAN relaxation, 127 runs (168 atoms): 129 to 1,223 s each on 16 vCPUs (AMD EPYC, Intel Xeon).", "HSE06 single point, 4 runs (168 atoms): 592 to 696 s each on 16 vCPUs (AMD EPYC, Intel Xeon)."]}